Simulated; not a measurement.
{"formula": "NiNb2O6", "space_group": "P321", "property": "lattice thermal conductivity", "of": {"temperature_K": 300}, "method": {"name": "the phonons' Boltzmann equation with three-phonon, four-phonon and isotope scattering but none by spins, and wave-like tunnelling between branches, on forces from r²SCAN+U", "program": "The DFT code, phono3py 4.13 and FourPhonon 1.3, with our own scripts for the force constants", "known_error": "In our test of r²SCAN near 300 K on 44 crystals that are bonded in three dimensions, it lay typically 13% above single crystals' measured values and 50% above polycrystals', and one in ten was off by a factor of 2. None of those was a metal or a magnet, or held hydrogen."}, "notes": ["The crystal is taken as perfectly ordered, and any mixing of its elements on one kind of site, as in a solid solution, would usually lower the conductivity, and greatly if their masses differ widely.", "The conductivity is a mean over directions, for the perfect lattice as it is at 0 K, whether or not that survives to this temperature.", "The force constants were fitted to the forces in 26 randomly displaced supercells, with Born charges found by perturbation theory with PBEsol+U, on the crystal as relaxed in that, with a U of 6.2 eV on Ni.", "The strongest bonds set the cubic forces' share, which says little of a loosely held atom.", "The carriers' medians are weighted by the heat that each mode carries, and that of the free path needn't be the product of the other two. These medians follow whichever modes still carry the heat, so more scattering can raise them.", "Branches are counted from the lowest at each wavevector.", "The phonons' mesh has 225 wavevectors, and a listed mode's share of the heat is that of all its equivalent wavevectors together. The modes nearest Γ also stand for the longer waves that the mesh misses, so their shares, and those of the lowest frequencies, depend on the mesh.", "Tunnelling between branches is in the conductivity, and is left out of the shares of the heat and of the medians.", "An element's sites are numbered in the order in which the structure lists them.", "The heat capacity and the diffusivity too are the vibrations' alone.", "Wavevectors q are in the reciprocal axes of the conventional cell.", "The remaining notes are on the crystal's structure and ground state.", "In our tests on oxides of divalent Mn or Ni, the gap in r²SCAN with a U was mostly too narrow, by up to 1.8 eV.", "r²SCAN+U can choose the wrong magnetic order, or give one to a crystal that really has none."], "caution": "Some of these results are doubtful; see the notes after them.", "structure": {"cell": {"a": 8.652, "c": 4.584}, "sites": [["Ni", "1a", 0, 0, 0], ["Ni", "2d", "1/3", "2/3", 0.4912], ["Nb", "3e", 0.6305, 0, 0], ["Nb", "3f", 0.2961, 0, 0.5], ["O", "6g", 0.1043, 0.5441, 0.7381], ["O", "6g", 0.1089, 0.881, 0.7632], ["O", "6g", 0.2115, 0.7794, 0.2563]], "relaxed_in": "r²SCAN+U (U = 2.4 eV on Ni)", "starting_structure": "a calculated one from the Alexandria database"}, "values": {"conductivity_W_per_m_K": 4.2, "conductivity_by_axis_W_per_m_K": {"a": 3.8, "b": 3.8, "c": 4.9}, "isotopically_pure_conductivity_W_per_m_K": 4.2, "conductivity_in_100_nm_grains_W_per_m_K": 3.1, "conductivity_by_axis_within_one_100_nm_grain_W_per_m_K": {"a": 2.7, "b": 2.7, "c": 3.8}, "frequency_below_which_heat_is_carried_in_100_nm_grains_cm-1": {"50%": 77, "90%": 234}, "percent_of_heat_by_the_lowest_three_branches_in_100_nm_grains": 52, "lattice_thermal_diffusivity_mm2_per_s": 1.5, "isochoric_heat_capacity_MJ_per_m3_K": 2.84, "heat_carriers": {"median_free_path_nm": 33, "median_speed_km_per_s": 3.4, "median_lifetime_ps": 8.7, "percent_of_heat_capacity_that_carries_half_the_heat": 0.29}, "frequency_below_which_heat_is_carried_cm-1": {"50%": 64, "90%": 200}, "percent_of_heat_by_frequency_cm-1": {"0 to 50": 35, "50 to 100": 37, "100 to 150": 13, "150 to 200": 5, "200 to 250": 5, "250 to 300": 2, "over 300": 3}, "percent_of_heat_by_branch": {"1": 30, "2": 20, "3": 11, "4": 16, "5": 2, "6": 3, "7 to 81": 17}, "modes_that_carry_the_most_heat": [{"branch": 1, "at": "q = (1/5, 0, 0)", "equivalent_wavevectors": 6, "frequency_cm-1": 34, "speed_km_per_s": 3.7, "lifetime_ps": 41, "percent_of_heat": 11.7}, {"branch": 4, "at": "q = (1/5, 0, 0)", "equivalent_wavevectors": 6, "frequency_cm-1": 64, "speed_km_per_s": 7.0, "lifetime_ps": 12, "percent_of_heat": 11.6}, {"branch": 3, "at": "q = (0, 0, 1/9)", "equivalent_wavevectors": 2, "frequency_cm-1": 59, "speed_km_per_s": 7.2, "lifetime_ps": 20, "percent_of_heat": 6.8}, {"branch": 1, "at": "q = (1/5, 0, 1/9)", "equivalent_wavevectors": 6, "frequency_cm-1": 43, "speed_km_per_s": 3.3, "lifetime_ps": 35, "percent_of_heat": 6.6}, {"branch": 1, "at": "q = (0, 1/5, 1/9)", "equivalent_wavevectors": 6, "frequency_cm-1": 44, "speed_km_per_s": 3.4, "lifetime_ps": 31, "percent_of_heat": 6.0}, {"branch": 2, "at": "q = (1/5, 0, 0)", "equivalent_wavevectors": 6, "frequency_cm-1": 38, "speed_km_per_s": 4.0, "lifetime_ps": 8.8, "percent_of_heat": 2.9}, {"branch": 2, "at": "q = (0, 0, 1/9)", "equivalent_wavevectors": 2, "frequency_cm-1": 37, "speed_km_per_s": 4.3, "lifetime_ps": 22, "percent_of_heat": 2.7}, {"branch": 2, "at": "q = (1/5, 0, 1/9)", "equivalent_wavevectors": 6, "frequency_cm-1": 48, "speed_km_per_s": 3.8, "lifetime_ps": 10.0, "percent_of_heat": 2.5}], "heat_capacity_weighted_anharmonic_linewidth_percent_of_frequency": 2.9, "cubic_forces_at_classical_thermal_displacements_percent_of_harmonic": 15, "four_phonon_percent_of_heat_carrying_phonons_scattering": 8, "tunnelling_percent_of_conductivity": 20}, "ground_state": {"method": "r²SCAN+U", "program": "dft", "energy_above_hull_meV_per_atom": 17, "magnetic_order": "antiferromagnetic"}, "notes_on_the_results": {"notes": ["The forces are those of the antiferromagnetic state that was calculated, at 0 K. Its spins then have less symmetry than the crystal, so the fit averages the force constants over their domains, and misses the harmonic forces by 0.3%. Heat that the spins carry is left out, and so is their scattering of phonons. That scattering would lower the lattice's part, above all where the spins are disordered. In our test at 300 K, MnF₂, MnO and MnTe, and NiO and Fe₂O₃ with a U, came out at 0.7 to 1.4 times their measured conductivities, but Cr₂O₃ at 3.4 times.", "The conductivity would be 8% higher without four-phonon scattering, and unchanged in the relaxation-time approximation.", "Our own correction for the longest sound waves, which phono3py's mesh samples poorly, gives 17% of the conductivity.", "The grains' walls are taken to scatter every phonon. The conductivity in grains includes 0.86 W/(m K) of tunnelling, which was calculated again with the walls' scattering added to the modes' widths. The values by axis within one grain include tunnelling.", "Tunnelling isn't calculated again for the mean values without four-phonon scattering and with one isotope of each element, but is held at 0.86 W/(m K).", "By the fitted force constants, the lowest optical mode at Γ is 55 cm⁻¹, moving the atoms mostly perpendicular to c, with 90% of its kinetic energy on Nb (46% on Nb1 and 44% on Nb2); and the lowest mode of the waves that double the cell, at M, is 63 cm⁻¹, moving the atoms mostly perpendicular to c, with 94% of its kinetic energy on Nb (48% on Nb1 and 46% on Nb2). A mode can be low because its atoms are heavy, so these shares needn't show which atom is held most loosely. But a separate calculation by frozen waves gave 14 cm⁻¹ for the lowest optical mode at Γ and 26 cm⁻¹ for the lowest mode of the waves that double the cell. So at least one of the two calculations is off there, and the conductivity may be too.", "In its harmonic spectrum, by frozen waves, a mode at Γ or on the zone's boundary is too soft, beside the calculation's noise, to be sure of its frequency or that it's real.", "The remaining notes are on the crystal's structure and ground state.", "The crystal lies 17 meV per atom above another structure of this formula, a measured one (COD 2002316) in space group Pbcn."]}, "run_times": {"this_property": ["Drawing of randomly displaced supercells: 4 s on 4 vCPUs (AMD EPYC).", "r²SCAN+U single point, 30 runs (spin-polarised): from 42 s (216 atoms, 1 k-point) to 5.2 min (270 atoms, 4 k-points) on 16 vCPUs, summing to 58 min.", "PBEsol+U single point, 2 runs (54 atoms, spin-polarised): 19 s (18 k-points) and 50 s (81 k-points) on 16 vCPUs (AMD EPYC).", "PBEsol+U relaxation (54 atoms, 18 k-points, spin-polarised, 6 steps): 38 s on 16 vCPUs (AMD EPYC).", "PBEsol+U single point with band energies, 2 runs (54 atoms, 81 k-points, spin-polarised): 1.9 min (bands at 52 k-points) and 2.1 min (bands at 46 k-points) on 16 vCPUs (AMD EPYC).", "PBEsol+U DFPT permittivity and Born charges with their ground state (54 atoms, 36 k-points, further k-points of its own for the field's response, spin-polarised): 3.8 min on 16 vCPUs (AMD EPYC).", "phono3py and FourPhonon, phonon Boltzmann transport with three-phonon scattering and randomly sampled four-phonon processes, after a fit of force constants to given forces (27 atoms, 225 three-phonon q-points): 5.8 min on 16 vCPUs (AMD EPYC).", "Together these used 20 vCPU-hours."]}}